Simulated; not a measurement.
{"formula": "LiFeF6", "space_group": "P4_2nm", "property": "refractive index and optical absorption", "method": {"name": "r²SCAN+U by independent particles, moved to HSE06's gap, without excitons, local fields, phonons or spin–orbit coupling", "program": "dft", "known_error": "We have no test on magnets, and in our tests on 54 other crystals with direct gaps over 1.2 eV, it missed the refractive index measured below the gap by 3% on average."}, "notes": ["In a magnet one shift for all transitions is crude, and those within an ion's own shell, which colour many such crystals, are missing.", "The onsets share the error of HSE06's gap. In our tests on 44 magnetic insulators of 3d metals, HSE06 missed the measured gap, mostly an edge of absorption, by 0.7 eV on average, and was usually too wide.", "The remaining notes are on the crystal's structure and ground state.", "In our tests on five chlorides and bromides, the gap in r²SCAN with a U was up to 1.5 eV too narrow. We have tested no fluoride, whose gap may be several eV too narrow.", "r²SCAN+U can choose the wrong magnetic order, or give one to a crystal that really has none."], "caution": "The crystal's structure or ground state is in some doubt; see the notes after the results.", "structure": {"cell": {"a": 4.669, "c": 8.422}, "sites": [["Li", "2a", 0, 0, 0], ["Fe", "2a", 0, 0, 0.3539], ["F", "4c", 0.1816, 0.1816, 0.2016], ["F", "4c", 0.1904, 0.1904, 0.4992], ["F", "4c", 0.2341, 0.2341, 0.8544]], "relaxed_in": "r²SCAN+U (U = 2.5 eV on Fe)", "starting_structure": "a calculated one from the Materials Project"}, "values": {"refractive_index_at_long_wavelengths": 1.82, "electronic_permittivity": 3.33, "refractive_index_at_589_nm": 1.91, "refractive_index_at_589_nm_by_polarisation": {"across c": 1.9, "along c": 1.92}, "birefringence_at_long_wavelengths": 0.025, "birefringence_at_589_nm": 0.028, "abbe_number": 13, "onset_of_direct_absorption_at_1_per_μm_eV": 4.04, "onset_above_band_gap_eV": 0.36, "onset_of_direct_absorption_at_10_per_μm_eV": 4.22, "direct_absorption_at_589_nm_per_μm": 0, "efficiency_of_an_ideal_solar_cell_0.5_μm_thick_by_direct_absorption_percent": 0.0}, "ground_state": {"method": "r²SCAN+U", "program": "dft", "energy_above_hull_meV_per_atom": 9, "magnetic_order": "ferromagnetic", "kind_of_order_is_decided_in_this_method": false}, "notes_on_the_results": {"notes": ["Every transition is moved up by 1.34 eV, which makes the least direct gap 3.87 eV, as in HSE06. The band gap in HSE06 is 3.68 eV, and without a phonon or the flip of a spin nothing is absorbed between the two.", "The transition across r²SCAN+U's least direct gap, at Γ, is forbidden or nearly so: its Kane energy 2|p|²/m is under 0.01 eV. The first transition at that point whose mean Kane energy is 1 eV or more lies 0.67 eV higher.", "The polarisations' onsets lie close together: their spread, from where one reaches 1 per μm to where all do, is 0.01 eV.", "Up to 11 eV, the mean ε₂, smoothed by 0.1 eV, has peaks of 8.5 at 4.9 eV, 8.5 at 6.6 eV and 4.4 at 8.1 eV.", "The remaining notes are on the crystal's structure and ground state.", "The crystal lies 9 meV per atom above another structure of this formula, one built by analogy with a form of LiMnF₆, in space group R-3.", "The magnetic order is undecided, since the lowest states are too close to rank with confidence.", "The gap depends on the order: in r²SCAN+U and on the same k-points, another state, with opposed spins and no net moment, has a gap that is 0.10 eV wider."]}, "run_times": {"this_property": ["HSE06 single point with band energies (16 atoms, 75 k-points, bands at 6 k-points, spin-polarised): 34 s on 16 vCPUs (AMD EPYC).", "r²SCAN+U single point with independent-particle optics (16 atoms, 256 k-points, 117 bands, k·p interpolation between the k-points, spin-polarised): 3.4 min on 4 vCPUs (Intel Xeon).", "r²SCAN+U single point with independent-particle optics (16 atoms, 256 k-points, 1 k-point for the optics, 34 empty bands, spin-polarised): 2.4 min on 4 vCPUs (Intel Xeon).", "Together these used 32 vCPU-minutes."]}}